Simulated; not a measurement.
{"formula": "CaPbSn2Cl8", "space_group": "P-1", "property": "spin–orbit splittings at the band edges", "method": {"name": "r²SCAN with spin–orbit coupling", "program": "dft", "known_error": "In our tests on 11 semiconductors with no atom heavier than tellurium, r²SCAN's split-off energies were typically 5% under the measured ones (in Carrier and Wei, arXiv:cond-mat/0403409), while its gaps are usually too narrow, and its spin splittings have had only one test against measurement (Sakano et al., arXiv:1205.3005)."}, "notes": ["The bands, and so the gap, were made self-consistent with spin–orbit coupling, with no atom moved.", "The crystal has an inversion, which with time reversal keeps every level twofold, so no band's spins are split.", "Coordinates of k are in the reciprocal axes of the conventional cell.", "The remaining notes are on the crystal's structure and ground state.", "Without spin–orbit coupling, the gap in r²SCAN+rVV10 of a halide of Tl or Pb is typically about 10% too narrow.", "With spin–orbit coupling a gap in r²SCAN+rVV10 is usually too narrow, so it needn't be nearer the real one than the gap without."], "values": {"r²SCAN_gap_without_the_coupling_eV": 3.55, "r²SCAN_gap_with_the_coupling_eV": 3.03, "valence_top_at": "zone-boundary point k = (0, 0.5, 0.5)", "conduction_bottom_at": "near k = (−0.4, 0.04, 0.12)", "valence_spin_splitting_meV": 0, "valence_spin_splitting_coefficient_α_eV_Å": 0, "conduction_spin_splitting_meV": 0, "conduction_spin_splitting_coefficient_α_eV_Å": 0}, "structure": {"cell": {"a": 5.962, "b": 6.676, "c": 8.828, "alpha": 89.32, "beta": 90.2, "gamma": 89.88}, "sites": [["Ca", "1a", 0, 0, 0], ["Pb", "1b", 0, 0, 0.5], ["Sn", "2i", 0.5282, 0.4966, 0.7549], ["Cl", "2i", 0.2076, 0.8092, 0.7636], ["Cl", "2i", 0.2721, 0.8878, 0.2402], ["Cl", "2i", 0.2559, 0.3353, 0.9548], ["Cl", "2i", 0.2605, 0.3534, 0.5464]], "relaxed_in": "r²SCAN+rVV10", "starting_structure": "a calculated one from the Alexandria database"}, "ground_state": {"method": "r²SCAN+rVV10", "program": "dft", "energy_above_hull_meV_per_atom": 51, "magnetic_order": "none"}, "notes_on_the_results": {"notes": ["Without the coupling, neither edge is a threefold level that lies clear of the other bands, so no split-off energy is given."]}, "run_times": {"this_property": ["r²SCAN single point (12 atoms, 24 k-points): 12 s on 4 vCPUs (Intel Xeon).", "r²SCAN single point (12 atoms, 120 k-points): 10 s on 16 vCPUs (Intel Xeon).", "r²SCAN single point with band energies, 2 runs (12 atoms, 24 k-points): 13 s (bands at 60 k-points) and 21 s (bands at 108 k-points) on 16 vCPUs (Intel Xeon).", "r²SCAN single point with band energies, 2 runs (12 atoms, 24 k-points): 13 s (bands at 15 k-points) and 22 s (bands at 30 k-points) on 4 vCPUs (Intel Xeon).", "r²SCAN+SOC single point with band energies (12 atoms, 24 k-points, with a search for the band edges over many further k-points): 14 s on 16 vCPUs (Intel Xeon).", "Together these used 19 vCPU-minutes."]}}